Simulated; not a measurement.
{"formula": "Ti9Fe2Ru18B8", "space_group": "P4/mbm", "property": "plasma frequency and Fermi velocity", "method": {"name": "r²SCAN", "program": "The DFT code and BoltzTraP2 26.3.1", "known_error": "In our tests on 28 metals, its plasma frequencies missed the measured ones by 13% in the median and were mostly too high, most of all in the magnets Fe and FeSn, at 1.7 and 2.6 times the measured."}, "notes": ["BoltzTraP2 interpolated the bands from 410 irreducible k-points. The sums over the Fermi surface are at 300 K, without spin–orbit coupling. The plasma frequency is Drude's, unscreened. All electrons are taken to have one mean free path λ, which isn't calculated. Correlations that make electrons heavier are left out.", "These are the figures of the magnetic order that is given, and can change much with that order.", "The remaining notes are on the crystal's structure and ground state.", "r²SCAN puts the magnetic metals Cr, Fe and Co too low in energy beside many of their compounds, so one that has been made can seem unstable, most of all where that element is among its competing phases.", "r²SCAN can give a metal moments that are too large, or that the real one lacks, and can choose the wrong order."], "caution": "Some of these results are doubtful; see the notes after them.", "structure": {"cell": {"a": 17.518, "c": 2.979}, "sites": [["Ti", "2a", 0, 0, 0], ["Ti", "4g", 0.1725, 0.6725, 0], ["Ti", "4g", 0.3026, 0.8026, 0], ["Ti", "8i", 0.0358, 0.8126, 0], ["Fe", "4g", 0.0512, 0.5512, 0], ["Ru", "4h", 0.4203, 0.9203, 0.5], ["Ru", "8j", 0.0521, 0.6708, 0.5], ["Ru", "8j", 0.0685, 0.0989, 0.5], ["Ru", "8j", 0.081, 0.2555, 0.5], ["Ru", "8j", 0.1685, 0.7899, 0.5], ["B", "8i", 0.0372, 0.3361, 0], ["B", "8i", 0.1205, 0.1703, 0]], "relaxed_in": "r²SCAN", "starting_structure": "a measured one from the Crystallography Open Database"}, "values": {"plasma_frequency_eV": 1.35, "rms_fermi_velocity_1e5_m_per_s": 1.81, "resistivity_times_mean_free_path_1e-16_ohm_m2": 51.8, "lowest_plasma_frequency_eV": 0.9, "highest_plasma_frequency_eV": 1.96, "resistivity_times_mean_free_path_along_best_axis_1e-16_ohm_m2": 25.0, "resistivity_times_mean_free_path_along_worst_axis_1e-16_ohm_m2": 112}, "ground_state": {"method": "r²SCAN", "program": "dft", "energy_above_hull_meV_per_atom": 2, "magnetic_order": "antiferromagnetic"}, "notes_on_the_results": {"notes": ["The plasma frequency is 0.90 eV in the ab plane and 1.96 along c, with a root mean square of 1.35. On their own k-mesh, these sums have 0.26 states per eV and atom at the Fermi level.", "The resistivity times λ is 112 × 10⁻¹⁶ Ω m² in the ab plane and 25.0 along c, with a harmonic mean of 51.8.", "These figures aren't quite converged: between the two densest k-meshes that were used, the lowest, the middle and the highest plasma frequency differ by 0.03, 0.06 and 0.02 eV, and their root mean square by 2%.", "The remaining notes are on the crystal's structure and ground state.", "Against the structure on which the magnetic orders were first compared, the lowest one's relaxation shifts atoms by up to 0.08 Å."]}, "run_times": {"this_property": ["r²SCAN single point with band energies, 38 runs (148 atoms, 48 k-points, spin-polarised): from 11 min (bands at 15 k-points) to 33 min (bands at 52 k-points) on 16 vCPUs, summing to 12 h.", "BoltzTraP2, band interpolation and Boltzmann transport, 5 runs (148 atoms): from 6 s (100 bands, 15 irreducible k-points) to 10 s (102 bands, 410 irreducible k-points) on 4 vCPUs (AMD EPYC), summing to 38 s.", "Together these used 190 vCPU-hours."]}}